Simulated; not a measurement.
{"formula": "Fe3Al2Si3O12", "space_group": "Ia-3d", "property": "relaxed structure and ground state", "method": {"name": "RPBE", "program": "dft", "in_general": "The crystal is relaxed with density functional theory in a plane-wave PAW code, using RPBE, a GGA functional, with spin. DFT starts from a learned potential's guess (PET-MAD or PET-OMat) where that lies near the starting structure, and from the starting structure too where the guess goes far. A few collinear magnetic orders are tried wherever a moment survives, and the relaxation keeps the starting symmetry unless such an order lowers it. All this is at 0 K, for perfectly ordered crystals, without zero-point energy, spin–orbit coupling, a Hubbard U or long-range dispersion forces."}, "caution": "Some of these results are doubtful; see the notes after them.", "structure": {"cell": {"a": 11.755}, "sites": [["Fe", "24c", 0.125, 0, 0.25], ["Al", "16a", 0, 0, 0], ["Si", "24d", 0.375, 0, 0.25], ["O", "96h", 0.0337, 0.047, 0.653]], "relaxed_in": "RPBE", "starting_structure": "a measured one from the Crystallography Open Database", "before_relaxation": {"space_group": "Ia-3d", "cell": {"a": 11.525}, "sites": [["Fe", "24c", 0.125, 0, 0.25], ["Al", "16a", 0, 0, 0], ["Si", "24d", 0.375, 0, 0.25], ["O", "96h", 0.034, 0.049, 0.6528]]}}, "values": {"volume_Å3_per_atom": 10.15, "density_g_per_cm3": 4.07, "formation_energy_eV_per_atom": -2.046, "band_gap_eV": 0.24, "least_direct_gap_eV": 0.24, "magnetic_order": "ferrimagnetic", "net_spin_moment_μB_per_formula_unit": 4.0, "largest_atomic_spin_moment_μB": 3.49}, "measured": ["Measured at 293 K: a = 11.525 Å (Physics and Chemistry of Minerals 19, 121, 1992; COD 9006109). That crystal was made under high pressure. The relaxed volume is 6.1% larger. In the measured cell, the relaxed fractional coordinates put every atom within 0.03 Å of its measured place."], "notes_on_the_results": {"notes": ["Relaxed Fe₃Al₂Si₃O₁₂: space group Ia-3d, 80 atoms in the primitive cell, 10.15 Å³ per atom, 4.07 g/cm³", "Neighbours: Fe has 8 O (4 at 2.26 and 4 at 2.44 Å). Al has 6 O at 1.92 Å [AlO₆ octahedron]. Si has 4 O at 1.66 Å [SiO₄ tetrahedron, angles 99 to 115°]. O has 1 Si at 1.66 Å, 1 Al at 1.92 Å (Si–O–Al 133°) and 2 Fe at 2.26 and 2.44 Å. The shortest Fe–Si distance is 2.94 Å, Fe–Al 3.29 Å, Al–Si 3.29 Å, Fe–Fe 3.60 Å and Si–Si 3.60 Å.", "Formation energy: −2.046 eV per atom, from ferromagnetic bcc Fe (space group Im-3m), fcc Al (space group Fm-3m), Si (space group Fd-3m) and O₂ molecules.", "Magnetism: ferrimagnetic, with a net moment of 4.00 μB per formula unit (μ₀M = 0.230 T). Spins are opposed in half of the Fe–Fe pairs at 3.60 Å. The moments within atomic spheres, whose radii are about 0.4 of each atom's shortest bond and so grow with it, are Fe 3.49, 3.44 and −3.44; O 0.06, 0.00 and −0.05 μB.", "This is the lowest state found from 22 collinear starts. On the structure to which parallel spins first relaxed, rougher runs with fewer k-points give the states these energies in meV per Fe, by the share of Fe–Fe pairs that are opposed: 2/3 at 3.60 Å, 1/3 at 5.50 Å and 2/3 at 6.57 Å, −10.0; 2/3 at 3.60 Å, 1/3 at 5.50 Å and half at 6.57 Å, −9.4; half at 3.60 Å, half at 5.50 Å and all at 6.57 Å, −9.3; 2/3 at 3.60 Å, 5/12 at 5.50 Å and half at 6.57 Å, −8.9; this order (half at 3.60 Å, half at 5.50 Å and 2/3 at 6.57 Å), −8.2; parallel, 0. With each relaxed and with the full k-points, this state lies 5.1 meV per Fe below parallel spins. The order that is lowest in the list has no final run to set against this one, so the pattern of the opposed spins is in doubt. The list leaves out further states, from −8.7 up.", "Parallel spins gain 11.1 meV per Fe by a distortion that changes the crystal's symmetry, to which an opposed order led, and the comparison allows for that.", "This order shifts atoms by up to 0.10 Å, which is averaged out in the structure above.", "Band gap (RPBE): 0.24 eV, direct, at N. Both edges belong to the minority spin. The valence bands are as high at H, to within 0.01 eV."], "on_the_method": {"caveats": ["The order that is lowest in the list has no final run to set against this one, so the pattern of the opposed spins is in doubt.", "Its ground state is ferrimagnetic by opposed spins, unequal in size or number, on sites that are all alike in the starting structure."]}}, "run_times": {"this_calculation": ["The learned potential PET-OMat, first guess at the structure, which DFT may not use (80 atoms): 12 s on 4 vCPUs (Intel Xeon).", "RPBE single point, 30 runs (spin-polarised): from 13 s to 5.0 min (both of those: 80 atoms, 3×3×3 k-mesh, light settings) on 16 vCPUs, summing to 44 min.", "RPBE single point (80 atoms, 3×3×3 k-mesh, light settings): 69 s on 4 vCPUs (Intel Xeon).", "RPBE relaxation, 4 runs (80 atoms, spin-polarised): from 41 s (4×4×4 k-mesh, 6 steps) to 6.0 min (3×3×3 k-mesh, 8 steps) on 16 vCPUs, summing to 12 min.", "RPBE single point with band energies, 2 runs (80 atoms, 4×4×4 k-mesh, spin-polarised): 2.5 min (bands at 38 k-points) and 3.7 min (bands at 51 k-points) on 16 vCPUs (AMD EPYC).", "Together these used 17 vCPU-hours."]}}